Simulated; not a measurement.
{"formula": "Ti5Ge3", "space_group": "P6_3/mcm", "property": "relaxed structure and ground state", "method": {"name": "PBE", "program": "dft", "in_general": "The crystal is relaxed with density functional theory in a plane-wave PAW code, using PBE, a GGA functional, with spin. DFT starts from a learned potential's guess (PET-MAD or PET-OMat) where that lies near the starting structure, and from the starting structure too where the guess goes far. A few collinear magnetic orders are tried wherever a moment survives, and the relaxation keeps the starting symmetry unless such an order lowers it. All this is at 0 K, for perfectly ordered crystals, without zero-point energy, spin–orbit coupling, a Hubbard U or long-range dispersion forces."}, "values": {"volume_Å3_per_atom": 16.24, "density_g_per_cm3": 5.84, "formation_energy_eV_per_atom": -0.699, "band_gap_eV": 0.0, "magnetic_order": "none"}, "structure": {"cell": {"a": 7.584, "c": 5.217}, "sites": [["Ti", "4d", "1/3", "2/3", 0], ["Ti", "6g", 0.2504, 0, 0.25], ["Ge", "6g", 0.6105, 0, 0.25]], "relaxed_in": "PBE", "starting_structure": "a measured one from the Crystallography Open Database", "before_relaxation": {"space_group": "P6_3/mcm", "cell": {"a": 7.537, "c": 5.223}, "sites": [["Ti", "4d", "1/3", "2/3", 0], ["Ti", "6g", 0.23, 0, 0.25], ["Ge", "6g", 0.6, 0, 0.25]]}}, "measured": ["Measured at an unlisted temperature: a = 7.537 Å and c = 5.223 Å (Journal of Metals 3, 772, 1951; COD 1539020). The relaxed volume is 1.1% larger. In the measured cell, the relaxed fractional coordinates put every atom within 0.16 Å of its measured place."], "notes_on_the_results": {"notes": ["Relaxed Ti₅Ge₃: space group P6_3/mcm, 16 atoms in the primitive cell, 16.24 Å³ per atom, 5.84 g/cm³", "Neighbours: Ti1 has 8 Ti (2 at 2.61 and 6 at 3.17 Å) and 6 Ge at 2.68 Å. Ti2 has 5 Ge (2 at 2.59, 1 at 2.73 and 2 at 2.81 Å) and 10 Ti (4 at 3.17, 4 at 3.23 and 2 at 3.29 Å). Ge has 9 Ti at 2.59 to 2.81 Å and 2 Ge at 3.10 Å.", "Formation energy: −0.699 eV per atom, from hcp Ti (space group P6_3/mmc) and Ge (space group Fd-3m).", "Magnetism: no moments. No lower state came from starting with parallel or opposed spins.", "Band gap (PBE): none, so it is a metal. The density of states at the Fermi level, averaged over about 0.1 eV, is 0.63 per eV per atom."]}, "run_times": {"this_calculation": ["PBE single point, 10 runs (16 atoms): from 8 s (175 k-points, light settings) to 45 s (175 k-points, spin-polarised, light settings) on 4 vCPUs (AMD EPYC), summing to 3.4 min.", "PBE single point (16 atoms, 175 k-points, spin-polarised, light settings): 15 s on 16 vCPUs (AMD EPYC).", "PBE relaxation (16 atoms, 175 k-points, 5 steps): 16 s on 4 vCPUs (AMD EPYC).", "PBE single point with band energies (16 atoms, 216 k-points, bands at 104 k-points): 13 s on 16 vCPUs (Intel Xeon).", "Together these used 22 vCPU-minutes."]}}